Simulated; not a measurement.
{"formula": "Ba3Pd8Ag", "space_group": "R3m", "property": "optical response and colour of a metal", "method": {"name": "r²SCAN", "program": "dft", "known_error": "In our tests on 21 metals, its reflectance near 633 nm missed the measured one by 4 percentage points in the median, but by 19 to 28 in copper, TiN and AuAl₂, and in an earlier test by 38 in VN."}, "notes": ["The spectrum is that of independent particles, without local fields or spin–orbit coupling. The free electrons' damping isn't calculated, but taken as 0.1 eV. The transitions between bands are smeared by 0.1 eV, and their lifetimes, which would smooth peaks and dips, are left out.", "A reflectance is a flat surface's at normal incidence, and the colour is that of its mirror reflection in daylight. They and ε are means over polarisations. The film is free-standing and has that mean ε, and the sunlight is AM1.5G. The sphere is far smaller than the wavelength, and a value for a range is a mean over photon energy.", "The lowest plasmon is taken as the first energy at which ε₁ rises through zero with an ε₂ under 2, or under 5 if that zero is sharp. The strongest peak of energy loss can lie far higher. Over 8 eV ε₁ often grazes zero, so the plasmon can be many eV wide, and another zero could have counted. Its energy hasn't been tested against measurement."], "structure": {"cell": {"a": 5.603, "c": 27.18}, "sites": [["Ba", "3a", 0, 0, 0], ["Ba", "3a", 0, 0, 0.1285], ["Ba", "3a", 0, 0, 0.5139], ["Pd", "3a", 0, 0, 0.3165], ["Pd", "3a", 0, 0, 0.8169], ["Pd", "9b", 0.1669, 0.8331, 0.3984], ["Pd", "9b", 0.1665, 0.8335, 0.9021], ["Ag", "3a", 0, 0, 0.6404]], "relaxed_in": "r²SCAN", "starting_structure": "a calculated one from the Alexandria database"}, "values": {"unscreened_plasma_energy_of_free_electrons_eV": 2.58, "least_unscreened_plasma_energy_over_polarisations_eV": 2.37, "polarisation_of_plasmon_and_onset": "across c", "lowest_plasmon_eV": 8.72, "interband_onset_eV": null, "reflectance_percent": {"450 nm": 45, "550 nm": 49, "633 nm": 47, "650 nm": 48}, "permittivity_at_633_nm": {"ε1": 4.9, "ε2": 17}, "interband_ε2": {"0.5 eV": 48, "0.75 eV": 23, "1 eV": 21, "1.25 eV": 19, "1.5 eV": 17, "2 eV": 17, "3 eV": 12, "5 eV": 6.5}, "colour_CIELAB": {"L*": 75, "a*": -4, "b*": 3, "C*": 5}, "sunlight_absorbed_by_an_opaque_piece_percent": 51, "daylight_through_a_10_nm_film_percent": 26, "width_of_hyperbolic_range_eV": 0.0, "absorption_of_a_small_sphere_in_water_um2_per_um3": {"400 to 700 nm": 16, "700 to 1350 nm": 6.0}, "mean_interband_ε2_from_800_to_2500_nm": 23}, "ground_state": {"method": "r²SCAN", "program": "dft", "energy_above_hull_meV_per_atom": 51, "magnetic_order": "none"}, "notes_on_the_results": {"notes": ["The free electrons' plasma energy is 2.58 eV (2.7 across c and 2.4 along c). The plasmon is given for light polarised across c, where the crystal conducts best. That polarisation's ε₁ first rises through zero at 0.74 eV, but with an ε₂ of 23 that is too damped to count as a plasmon. The lowest zero that is sharp, or has little loss, is the plasmon at 8.72 eV.", "For light polarised across c, the ε₂ of the transitions between bands is already over 1 at 0.3 eV, the lowest energy that is looked at, so no onset is given. A clear window, in which it stays under 1 just above the plasmon, is looked for only where the plasmon lies under 5 eV.", "The absorption of a small sphere of it in water has no strong, clear peak between 0.5 and 5 eV, but rises to 74 μm² per μm³ by 5 eV. The sphere's plasmon needs ε₁ near −3.5 and a small ε₂.", "From 3.35 eV to 3.64 eV, ε₁ is negative for one polarisation and positive for another, and that is the widest of several such stretches. But to count as hyperbolic it has to be larger in size than ε₂ in both, and no such range is 0.05 eV wide. Within that stretch it comes nearest at 3.56 eV, where ε is 0.28 + 11i across c and −0.95 + 11i along c."]}, "run_times": {"this_property": ["r²SCAN single point with independent-particle optics (12 atoms, 256 k-points, 223 bands, k·p interpolation between the k-points): 5.9 min on 4 vCPUs (Intel Xeon)."]}}